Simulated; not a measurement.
{"material": "amorphous Lu₀.₉Si₀.₁O₁.₅₅ on GaN", "family": "amorphous insulators on GaN and silicon carbide", "design": {"channel": "GaN", "host": "Lu", "guest": "Si", "share": 0.1, "nitrogen": 0}, "what": "one periodic stack of amorphous Lu₀.₉Si₀.₁O₁.₅₅ and GaN(0001), with two interfaces", "formula": "Ga120Lu36H18N120O71Si4", "method": "Quenched from the melt with the learned potential PET-MAD, and partly relaxed in r²SCAN with the channel's inner planes held. The barriers use this stack's line-up, HSE06 edges for the channel, and dielectric-dependent PBE0 edges for the vibrating glass. The channel is two mirrored halves, whose backs are capped with hydrogen and face each other across a gap.", "check_against_measurements": {"summary": "Barriers for holes were compared with 18 photoemission values from three groups, mostly of simple oxides on GaN. A change of insulator within one group's values was 0.63 eV off, against 1.03 eV for predicting no change, but among the metal oxides alone it was hardly better than predicting no change. Barriers for electrons failed the same check (1.6 eV off, no better than no change), and oxynitrides, the interface's own dipole and the other properties are unchecked.", "properties": {"barrier for holes": {"bar": "missed, with an error in a change of 0.63 eV, where 0.5 was allowed and predicting no change gives 1.03", "least_change_taken_as_resolved": "0.65 eV"}}, "failed": {"barrier for electrons": "an error in a change of 1.63 eV, against a bar of 0.50 and 1.60 for predicting no change"}}, "known_limit": "Against 12 measured cases on GaN and SiC, ten of this method's conduction edges were within about 0.8 eV, as often high as low. MgO's was about 3 eV too low, and that of an oxide of Al and Ti 1.5 eV too high. So a change in the barrier for electrons between insulators was no better than predicting none.", "caveats": ["By our own rule, a cell is partly crystallised if its cations' strongest Bragg peak is over half a perfect crystal's. Glassy ones have 0.15 to 0.4 of it, and some lie between.", "The hybrid's gaps of these glasses can miss those of real films by about 2 eV either way. Silica's is 9.9 eV against a measured 8.9 (Afanas'ev and Stesmans, 2000), and MgO's barriers on GaN are 2.3 eV for holes and 0.1 for electrons, against a measured 1.2 and 2.8 (Supardan and colleagues, 2019)."], "quench_ps": 13.8, "partly_crystallised": false, "strongest_bragg_peak_of_the_cations": 0.359, "barriers_ev": {"electrons": 1.186, "holes": 1.538}, "r2scan_gap_at_one_k_point_ev": 2.113, "largest_force_left_ev_angstrom": 0.059, "structure_from_learned_potential": {"lattice_angstrom": [[9.567, 5.524, 0.0], [-9.567, 5.524, 0.0], [0.0, 0.0, 45.156]], "sites_fractional": [["Ga", 0.9858, 0.4851, 0.6211], ["Ga", 0.1584, 0.823, 0.6233], ["Ga", 0.9873, 0.9891, 0.6224], ["Ga", 0.1565, 0.3219, 0.6211], ["Ga", 0.3244, 0.6606, 0.6219], ["Ga", 0.3255, 0.1611, 0.6212], ["Ga", 0.4928, 0.4981, 0.6231], ["Ga", 0.6599, 0.8282, 0.6213], ["Ga", 0.4985, 0.9945, 0.6225], ["Ga", 0.6539, 0.3305, 0.6201], ["Ga", 0.829, 0.6585, 0.6194], ["Ga", 0.8288, 0.1607, 0.6197], ["N", 0.156, 0.6567, 0.6079], ["N", 0.3283, 0.993, 0.6091], ["N", 0.157, 0.1553, 0.6073], ["N", 0.3254, 0.4937, 0.6081], ["N", 0.4928, 0.8268, 0.6074], ["N", 0.4875, 0.3304, 0.6069], ["N", 0.661, 0.6617, 0.6076], ["N", 0.8253, 0.9923, 0.6064], ["N", 0.6599, 0.1634, 0.6074], ["N", 0.8239, 0.4911, 0.6056], ["N", 0.9964, 0.8283, 0.6075], ["N", 0.9947, 0.3261, 0.606], ["Ga", 0.1653, 0.6656, 0.5644], ["Ga", 0.3328, 0.9988, 0.5648], ["Ga", 0.1653, 0.1651, 0.5641], ["Ga", 0.3327, 0.4993, 0.5645], ["Ga", 0.4992, 0.8327, 0.5641], ["Ga", 0.4983, 0.3335, 0.5638], ["Ga", 0.6656, 0.6659, 0.5641], ["Ga", 0.8327, 0.9989, 0.5636], ["Ga", 0.6657, 0.1662, 0.564], ["Ga", 0.8325, 0.4988, 0.5631], ["Ga", 0.0004, 0.8334, 0.5642], ["Ga", 0.9998, 0.3329, 0.5634], ["N", 0.0, 0.5, 0.5497], ["N", 0.1667, 0.8333, 0.5497], ["N", 0.0, 0.0, 0.5497], ["N", 0.1667, 0.3333, 0.5497], ["N", 0.3333, 0.6667, 0.5497], ["N", 0.3333, 0.1667, 0.5497], ["N", 0.5, 0.5, 0.5497], ["N", 0.6667, 0.8333, 0.5497], ["N", 0.5, 0.0, 0.5497], ["N", 0.6667, 0.3333, 0.5497], ["N", 0.8333, 0.6667, 0.5497], ["N", 0.8333, 0.1667, 0.5497], ["Ga", 0.0, 0.5, 0.5063], ["Ga", 0.1667, 0.8333, 0.5063], ["Ga", 0.0, 0.0, 0.5063], ["Ga", 0.1667, 0.3333, 0.5063], ["Ga", 0.3333, 0.6667, 0.5063], ["Ga", 0.3333, 0.1667, 0.5063], ["Ga", 0.5, 0.5, 0.5063], ["Ga", 0.6667, 0.8333, 0.5063], ["Ga", 0.5, 0.0, 0.5063], ["Ga", 0.6667, 0.3333, 0.5063], ["Ga", 0.8333, 0.6667, 0.5063], ["Ga", 0.8333, 0.1667, 0.5063], ["N", 0.1667, 0.6667, 0.4921], ["N", 0.3333, 1.0, 0.4921], ["N", 0.1667, 0.1667, 0.4921], ["N", 0.3333, 0.5, 0.4921], ["N", 0.5, 0.8333, 0.4921], ["N", 0.5, 0.3333, 0.4921], ["N", 0.6667, 0.6667, 0.4921], ["N", 0.8333, 1.0, 0.4921], ["N", 0.6667, 0.1667, 0.4921], ["N", 0.8333, 0.5, 0.4921], ["N", 0.0, 0.8333, 0.4921], ["N", 1.0, 0.3333, 0.4921], ["Ga", 0.1667, 0.6667, 0.4488], ["Ga", 0.3333, 1.0, 0.4488], ["Ga", 0.1667, 0.1667, 0.4488], ["Ga", 0.3333, 0.5, 0.4488], ["Ga", 0.5, 0.8333, 0.4488], ["Ga", 0.5, 0.3333, 0.4488], ["Ga", 0.6667, 0.6667, 0.4488], ["Ga", 0.8333, 1.0, 0.4488], ["Ga", 0.6667, 0.1667, 0.4488], ["Ga", 0.8333, 0.5, 0.4488], ["Ga", 0.0, 0.8333, 0.4488], ["Ga", 1.0, 0.3333, 0.4488], ["N", 0.0, 0.5, 0.4346], ["N", 0.1667, 0.8333, 0.4346], ["N", 0.0, 0.0, 0.4346], ["N", 0.1667, 0.3333, 0.4346], ["N", 0.3333, 0.6667, 0.4346], ["N", 0.3333, 0.1667, 0.4346], ["N", 0.5, 0.5, 0.4346], ["N", 0.6667, 0.8333, 0.4346], ["N", 0.5, 0.0, 0.4346], ["N", 0.6667, 0.3333, 0.4346], ["N", 0.8333, 0.6667, 0.4346], ["N", 0.8333, 0.1667, 0.4346], ["Ga", 0.0, 0.5, 0.3913], ["Ga", 0.1667, 0.8333, 0.3913], ["Ga", 0.0, 0.0, 0.3913], ["Ga", 0.1667, 0.3333, 0.3913], ["Ga", 0.3333, 0.6667, 0.3913], ["Ga", 0.3333, 0.1667, 0.3913], ["Ga", 0.5, 0.5, 0.3913], ["Ga", 0.6667, 0.8333, 0.3913], ["Ga", 0.5, 0.0, 0.3913], ["Ga", 0.6667, 0.3333, 0.3913], ["Ga", 0.8333, 0.6667, 0.3913], ["Ga", 0.8333, 0.1667, 0.3913], ["N", 0.1667, 0.6667, 0.3771], ["N", 0.3333, 1.0, 0.3771], ["N", 0.1667, 0.1667, 0.3771], ["N", 0.3333, 0.5, 0.3771], ["N", 0.5, 0.8333, 0.3771], ["N", 0.5, 0.3333, 0.3771], ["N", 0.6667, 0.6667, 0.3771], ["N", 0.8333, 1.0, 0.3771], ["N", 0.6667, 0.1667, 0.3771], ["N", 0.8333, 0.5, 0.3771], ["N", 0.0, 0.8333, 0.3771], ["N", 1.0, 0.3333, 0.3771], ["H", 0.3333, 1.0, 0.3545], ["H", 0.1667, 0.1667, 0.3545], ["H", 0.3333, 0.5, 0.3545], ["H", 0.5, 0.8333, 0.3545], ["H", 0.6667, 0.6667, 0.3545], ["H", 0.6667, 0.1667, 0.3545], ["H", 0.8333, 0.5, 0.3545], ["H", 0.0, 0.8333, 0.3545], ["H", 1.0, 0.3333, 0.3545], ["Ga", 0.005, 0.5039, 0.0005], ["Ga", 0.1683, 0.8336, 0.9994], ["Ga", 0.0077, 0.0081, 0.0009], ["Ga", 0.1759, 0.3371, 0.0031], ["Ga", 0.3359, 0.67, 0.001], ["Ga", 0.3394, 0.1691, 0.0026], ["Ga", 0.5051, 0.5021, 0.0004], ["Ga", 0.6742, 0.8337, 0.9984], ["Ga", 0.5082, 0.0003, 0.9984], ["Ga", 0.673, 0.3341, 0.0027], ["Ga", 0.8388, 0.67, 0.0017], ["Ga", 0.8366, 0.168, 0.9986], ["N", 0.1688, 0.6693, 0.0154], ["N", 0.3386, 0.9996, 0.0128], ["N", 0.1745, 0.1704, 0.0162], ["N", 0.3409, 0.5058, 0.0148], ["N", 0.5066, 0.8345, 0.0133], ["N", 0.5061, 0.3376, 0.0153], ["N", 0.6691, 0.667, 0.0142], ["N", 0.8369, 0.0019, 0.014], ["N", 0.6713, 0.1655, 0.0149], ["N", 0.8395, 0.5028, 0.0151], ["N", 0.006, 0.839, 0.0144], ["N", 0.0051, 0.3357, 0.0132], ["Ga", 0.1667, 0.667, 0.0579], ["Ga", 0.3342, 0.9991, 0.057], ["Ga", 0.1672, 0.1665, 0.0587], ["Ga", 0.3349, 0.5014, 0.058], ["Ga", 0.5015, 0.834, 0.0569], ["Ga", 0.501, 0.3345, 0.0582], ["Ga", 0.6667, 0.667, 0.0575], ["Ga", 0.8333, 0.0001, 0.0571], ["Ga", 0.6672, 0.1656, 0.0576], ["Ga", 0.8345, 0.5006, 0.058], ["Ga", 0.0013, 0.8344, 0.0575], ["Ga", 0.9997, 0.3333, 0.0573], ["N", 0.0, 0.5, 0.0717], ["N", 0.1667, 0.8333, 0.0717], ["N", 0.0, 0.0, 0.0717], ["N", 0.1667, 0.3333, 0.0717], ["N", 0.3333, 0.6667, 0.0717], ["N", 0.3333, 0.1667, 0.0717], ["N", 0.5, 0.5, 0.0717], ["N", 0.6667, 0.8333, 0.0717], ["N", 0.5, 0.0, 0.0717], ["N", 0.6667, 0.3333, 0.0717], ["N", 0.8333, 0.6667, 0.0717], ["N", 0.8333, 0.1667, 0.0717], ["Ga", 0.0, 0.5, 0.115], ["Ga", 0.1667, 0.8333, 0.115], ["Ga", 0.0, 0.0, 0.115], ["Ga", 0.1667, 0.3333, 0.115], ["Ga", 0.3333, 0.6667, 0.115], ["Ga", 0.3333, 0.1667, 0.115], ["Ga", 0.5, 0.5, 0.115], ["Ga", 0.6667, 0.8333, 0.115], ["Ga", 0.5, 0.0, 0.115], ["Ga", 0.6667, 0.3333, 0.115], ["Ga", 0.8333, 0.6667, 0.115], ["Ga", 0.8333, 0.1667, 0.115], ["N", 0.1667, 0.6667, 0.1292], ["N", 0.3333, 1.0, 0.1292], ["N", 0.1667, 0.1667, 0.1292], ["N", 0.3333, 0.5, 0.1292], ["N", 0.5, 0.8333, 0.1292], ["N", 0.5, 0.3333, 0.1292], ["N", 0.6667, 0.6667, 0.1292], ["N", 0.8333, 1.0, 0.1292], ["N", 0.6667, 0.1667, 0.1292], ["N", 0.8333, 0.5, 0.1292], ["N", 0.0, 0.8333, 0.1292], ["N", 1.0, 0.3333, 0.1292], ["Ga", 0.1667, 0.6667, 0.1725], ["Ga", 0.3333, 1.0, 0.1725], ["Ga", 0.1667, 0.1667, 0.1725], ["Ga", 0.3333, 0.5, 0.1725], ["Ga", 0.5, 0.8333, 0.1725], ["Ga", 0.5, 0.3333, 0.1725], ["Ga", 0.6667, 0.6667, 0.1725], ["Ga", 0.8333, 1.0, 0.1725], ["Ga", 0.6667, 0.1667, 0.1725], ["Ga", 0.8333, 0.5, 0.1725], ["Ga", 0.0, 0.8333, 0.1725], ["Ga", 1.0, 0.3333, 0.1725], ["N", 0.0, 0.5, 0.1867], ["N", 0.1667, 0.8333, 0.1867], ["N", 0.0, 0.0, 0.1867], ["N", 0.1667, 0.3333, 0.1867], ["N", 0.3333, 0.6667, 0.1867], ["N", 0.3333, 0.1667, 0.1867], ["N", 0.5, 0.5, 0.1867], ["N", 0.6667, 0.8333, 0.1867], ["N", 0.5, 0.0, 0.1867], ["N", 0.6667, 0.3333, 0.1867], ["N", 0.8333, 0.6667, 0.1867], ["N", 0.8333, 0.1667, 0.1867], ["Ga", 0.0, 0.5, 0.2301], ["Ga", 0.1667, 0.8333, 0.2301], ["Ga", 0.0, 0.0, 0.2301], ["Ga", 0.1667, 0.3333, 0.2301], ["Ga", 0.3333, 0.6667, 0.2301], ["Ga", 0.3333, 0.1667, 0.2301], ["Ga", 0.5, 0.5, 0.2301], ["Ga", 0.6667, 0.8333, 0.2301], ["Ga", 0.5, 0.0, 0.2301], ["Ga", 0.6667, 0.3333, 0.2301], ["Ga", 0.8333, 0.6667, 0.2301], ["Ga", 0.8333, 0.1667, 0.2301], ["N", 0.1667, 0.6667, 0.2442], ["N", 0.3333, 1.0, 0.2442], ["N", 0.1667, 0.1667, 0.2442], ["N", 0.3333, 0.5, 0.2442], ["N", 0.5, 0.8333, 0.2442], ["N", 0.5, 0.3333, 0.2442], ["N", 0.6667, 0.6667, 0.2442], ["N", 0.8333, 1.0, 0.2442], ["N", 0.6667, 0.1667, 0.2442], ["N", 0.8333, 0.5, 0.2442], ["N", 0.0, 0.8333, 0.2442], ["N", 1.0, 0.3333, 0.2442], ["H", 0.3333, 1.0, 0.2668], ["H", 0.1667, 0.1667, 0.2668], ["H", 0.3333, 0.5, 0.2668], ["H", 0.5, 0.8333, 0.2668], ["H", 0.6667, 0.6667, 0.2668], ["H", 0.6667, 0.1667, 0.2668], ["H", 0.8333, 0.5, 0.2668], ["H", 0.0, 0.8333, 0.2668], ["H", 1.0, 0.3333, 0.2668], ["O", 0.1673, 0.9765, 0.7177], ["O", 0.9141, 0.3382, 0.8406], ["Si", 0.3446, 0.3293, 0.9473], ["O", 0.4527, 0.0278, 0.7875], ["Lu", 0.3608, 0.7418, 0.8834], ["O", 0.0195, 0.5309, 0.9585], ["Lu", 0.3276, 0.0292, 0.7502], ["Lu", 0.6433, 0.0405, 0.8518], ["Si", 0.0887, 0.9613, 0.8077], ["O", 0.316, 0.1535, 0.6634], ["O", 0.2857, 0.3203, 0.7126], ["Lu", 0.6971, 0.6724, 0.6858], ["O", 0.9421, 0.4499, 0.6608], ["O", 0.8331, 0.6427, 0.6598], ["O", 0.5514, 0.8033, 0.9041], ["Lu", 0.8096, 0.008, 0.6906], ["Lu", 0.4789, 0.337, 0.692], ["O", 0.4478, 0.8617, 0.8441], ["O", 0.2972, 0.5598, 0.8571], ["Lu", 0.133, 0.1285, 0.688], ["O", 0.8491, 0.1679, 0.9578], ["Lu", 0.976, 0.8938, 0.7432], ["O", 0.1165, 0.2113, 0.8453], ["O", 0.9976, 0.0241, 0.7914], ["O", 0.2114, 0.3322, 0.9627], ["O", 0.3095, 0.1836, 0.7752], ["Lu", 0.0286, 0.2068, 0.934], ["O", 0.4619, 0.1667, 0.717], ["O", 0.8202, 0.1518, 0.66], ["O", 0.5937, 0.8305, 0.7852], ["Lu", 0.9533, 0.7057, 0.8693], ["O", 0.6274, 0.3676, 0.9095], ["O", 0.6172, 0.3211, 0.6604], ["O", 0.9634, 0.8561, 0.8325], ["Lu", 0.7221, 0.3399, 0.8738], ["O", 0.8154, 0.0136, 0.8388], ["O", 0.2736, 0.7009, 0.7941], ["O", 0.78, 0.7266, 0.7699], ["O", 0.911, 0.5028, 0.8923], ["Lu", 0.2664, 0.3256, 0.7581], ["O", 0.1558, 0.8075, 0.6648], ["O", 0.2312, 0.0338, 0.8272], ["O", 0.6135, 0.665, 0.8323], ["O", 0.0904, 0.4716, 0.7178], ["O", 0.6352, 0.3784, 0.784], ["Lu", 0.8176, 0.5075, 0.9346], ["Lu", 0.9577, 0.8644, 0.9333], ["O", 0.4126, 0.9041, 0.7265], ["Lu", 0.2876, 0.3643, 0.8721], ["O", 0.8885, 0.7095, 0.7176], ["Lu", 0.7496, 0.2707, 0.6822], ["Lu", 0.9819, 0.6257, 0.6862], ["O", 0.1009, 0.3448, 0.8971], ["O", 0.3741, 0.6239, 0.7251], ["O", 0.6866, 0.3322, 0.9626], ["Lu", 0.5615, 0.6637, 0.7504], ["Lu", 0.4768, 0.8047, 0.6918], ["O", 0.9747, 0.0694, 0.7231], ["Lu", 0.773, 0.5315, 0.7494], ["Lu", 0.3326, 0.9889, 0.6852], ["O", 0.6178, 0.2064, 0.836], ["Lu", 0.204, 0.5693, 0.7578], ["O", 0.3035, 0.6692, 0.9614], ["Lu", 0.0715, 0.4844, 0.8705], ["Lu", 0.6857, 0.9896, 0.9307], ["O", 0.8391, 0.6743, 0.9616], ["Lu", 0.5308, 0.1859, 0.9352], ["Lu", 0.2749, 0.857, 0.8187], ["O", 0.7907, 0.1783, 0.7833], ["O", 0.6861, 0.8256, 0.9576], ["Si", 0.1696, 0.6696, 0.9469], ["O", 0.7412, 0.1296, 0.7203], ["O", 0.6603, 0.8282, 0.7191], ["O", 0.6547, 0.8232, 0.663], ["O", 0.3815, 0.5241, 0.7793], ["O", 0.7332, 0.522, 0.8504], ["O", 0.3705, 0.2056, 0.9615], ["Lu", 0.9775, 0.2056, 0.8111], ["O", 0.4547, 0.3802, 0.839], ["O", 0.1433, 0.2979, 0.6615], ["Lu", 0.4217, 0.6643, 0.8154], ["O", 0.3215, 0.6573, 0.6631], ["O", 0.8027, 0.6829, 0.9068], ["O", 0.8895, 0.0166, 0.9094], ["O", 0.5343, 0.0166, 0.9577], ["Lu", 0.2433, 0.4743, 0.6888], ["Lu", 0.7924, 0.3534, 0.8039], ["O", 0.3047, 0.2832, 0.9138], ["O", 0.96, 0.9786, 0.6633], ["O", 0.1547, 0.8059, 0.9579], ["O", 0.1401, 0.7079, 0.8531], ["O", 0.9357, 0.4852, 0.7715], ["O", 0.0924, 0.3415, 0.7732], ["O", 0.1196, 0.8775, 0.7815], ["O", 0.499, 0.5134, 0.6648], ["O", 0.52, 0.5359, 0.8831], ["O", 0.597, 0.5209, 0.7233], ["Lu", 0.9847, 0.0221, 0.8678], ["O", 0.6481, 0.1226, 0.8956], ["Lu", 0.6013, 0.0027, 0.7575], ["Lu", 0.4578, 0.225, 0.8087], ["Lu", 0.9124, 0.314, 0.7421], ["O", 0.0365, 0.0388, 0.9612], ["O", 0.1856, 0.6652, 0.9116], ["O", 0.483, 0.4818, 0.9567], ["Si", 0.5869, 0.5271, 0.8514], ["Lu", 0.7729, 0.8355, 0.8073], ["Lu", 0.6096, 0.6564, 0.9228], ["O", 0.8179, 0.4212, 0.7165], ["O", 0.0558, 0.9017, 0.8916], ["O", 0.4994, 0.9811, 0.664]]}, "structure_after_r2scan": {"lattice_angstrom": [[9.567, 5.524, 0.0], [-9.567, 5.524, 0.0], [0.0, 0.0, 45.156]], "sites_fractional": [["Ga", 0.9901, 0.49, 0.6212], ["Ga", 0.1609, 0.8263, 0.6232], ["Ga", 0.9881, 0.9921, 0.6224], ["Ga", 0.158, 0.3249, 0.6206], ["Ga", 0.3262, 0.6615, 0.6209], ["Ga", 0.3264, 0.164, 0.6209], ["Ga", 0.4964, 0.5007, 0.622], ["Ga", 0.6617, 0.8311, 0.6219], ["Ga", 0.4986, 0.9961, 0.622], ["Ga", 0.6533, 0.3302, 0.62], ["Ga", 0.832, 0.6602, 0.6193], ["Ga", 0.8292, 0.1633, 0.6195], ["N", 0.1585, 0.6603, 0.6076], ["N", 0.3293, 0.996, 0.6086], ["N", 0.1576, 0.1577, 0.6072], ["N", 0.3275, 0.495, 0.6075], ["N", 0.4949, 0.8284, 0.6073], ["N", 0.4891, 0.3318, 0.6064], ["N", 0.6651, 0.6661, 0.6075], ["N", 0.8258, 0.9948, 0.6065], ["N", 0.6602, 0.1645, 0.607], ["N", 0.8254, 0.4914, 0.6059], ["N", 0.9982, 0.831, 0.6076], ["N", 0.9956, 0.3291, 0.606], ["Ga", 0.1654, 0.666, 0.5643], ["Ga", 0.3328, 0.9992, 0.5647], ["Ga", 0.1653, 0.1652, 0.5641], ["Ga", 0.3328, 0.4993, 0.5642], ["Ga", 0.4998, 0.8329, 0.5641], ["Ga", 0.4985, 0.3335, 0.5636], ["Ga", 0.6664, 0.6669, 0.5641], ["Ga", 0.8326, 0.999, 0.5638], ["Ga", 0.6656, 0.1664, 0.5639], ["Ga", 0.8326, 0.4987, 0.5634], ["Ga", 0.0007, 0.8339, 0.5643], ["Ga", 0.9998, 0.3333, 0.5635], ["N", 0.0, 0.5, 0.5497], ["N", 0.1667, 0.8333, 0.5497], ["N", 0.0, 0.0, 0.5497], ["N", 0.1667, 0.3333, 0.5497], ["N", 0.3333, 0.6667, 0.5497], ["N", 0.3333, 0.1667, 0.5497], ["N", 0.5, 0.5, 0.5497], ["N", 0.6667, 0.8333, 0.5497], ["N", 0.5, 0.0, 0.5497], ["N", 0.6667, 0.3333, 0.5497], ["N", 0.8333, 0.6667, 0.5497], ["N", 0.8333, 0.1667, 0.5497], ["Ga", 0.0, 0.5, 0.5063], ["Ga", 0.1667, 0.8333, 0.5063], ["Ga", 0.0, 0.0, 0.5063], ["Ga", 0.1667, 0.3333, 0.5063], ["Ga", 0.3333, 0.6667, 0.5063], ["Ga", 0.3333, 0.1667, 0.5063], ["Ga", 0.5, 0.5, 0.5063], ["Ga", 0.6667, 0.8333, 0.5063], ["Ga", 0.5, 0.0, 0.5063], ["Ga", 0.6667, 0.3333, 0.5063], ["Ga", 0.8333, 0.6667, 0.5063], ["Ga", 0.8333, 0.1667, 0.5063], ["N", 0.1667, 0.6667, 0.4921], ["N", 0.3333, 1.0, 0.4921], ["N", 0.1667, 0.1667, 0.4921], ["N", 0.3333, 0.5, 0.4921], ["N", 0.5, 0.8333, 0.4921], ["N", 0.5, 0.3333, 0.4921], ["N", 0.6667, 0.6667, 0.4921], ["N", 0.8333, 1.0, 0.4921], ["N", 0.6667, 0.1667, 0.4921], ["N", 0.8333, 0.5, 0.4921], ["N", 0.0, 0.8333, 0.4921], ["N", 1.0, 0.3333, 0.4921], ["Ga", 0.1667, 0.6667, 0.4488], ["Ga", 0.3333, 1.0, 0.4488], ["Ga", 0.1667, 0.1667, 0.4488], ["Ga", 0.3333, 0.5, 0.4488], ["Ga", 0.5, 0.8333, 0.4488], ["Ga", 0.5, 0.3333, 0.4488], ["Ga", 0.6667, 0.6667, 0.4488], ["Ga", 0.8333, 1.0, 0.4488], ["Ga", 0.6667, 0.1667, 0.4488], ["Ga", 0.8333, 0.5, 0.4488], ["Ga", 0.0, 0.8333, 0.4488], ["Ga", 1.0, 0.3333, 0.4488], ["N", 0.0, 0.5, 0.4346], ["N", 0.1667, 0.8333, 0.4346], ["N", 0.0, 0.0, 0.4346], ["N", 0.1667, 0.3333, 0.4346], ["N", 0.3333, 0.6667, 0.4346], ["N", 0.3333, 0.1667, 0.4346], ["N", 0.5, 0.5, 0.4346], ["N", 0.6667, 0.8333, 0.4346], ["N", 0.5, 0.0, 0.4346], ["N", 0.6667, 0.3333, 0.4346], ["N", 0.8333, 0.6667, 0.4346], ["N", 0.8333, 0.1667, 0.4346], ["Ga", 0.0, 0.5, 0.3913], ["Ga", 0.1667, 0.8333, 0.3913], ["Ga", 0.0, 0.0, 0.3913], ["Ga", 0.1667, 0.3333, 0.3913], ["Ga", 0.3333, 0.6667, 0.3913], ["Ga", 0.3333, 0.1667, 0.3913], ["Ga", 0.5, 0.5, 0.3913], ["Ga", 0.6667, 0.8333, 0.3913], ["Ga", 0.5, 0.0, 0.3913], ["Ga", 0.6667, 0.3333, 0.3913], ["Ga", 0.8333, 0.6667, 0.3913], ["Ga", 0.8333, 0.1667, 0.3913], ["N", 0.1667, 0.6667, 0.3771], ["N", 0.3333, 1.0, 0.3771], ["N", 0.1667, 0.1667, 0.3771], ["N", 0.3333, 0.5, 0.3771], ["N", 0.5, 0.8333, 0.3771], ["N", 0.5, 0.3333, 0.3771], ["N", 0.6667, 0.6667, 0.3771], ["N", 0.8333, 1.0, 0.3771], ["N", 0.6667, 0.1667, 0.3771], ["N", 0.8333, 0.5, 0.3771], ["N", 0.0, 0.8333, 0.3771], ["N", 1.0, 0.3333, 0.3771], ["H", 0.3333, 1.0, 0.3545], ["H", 0.1667, 0.1667, 0.3545], ["H", 0.3333, 0.5, 0.3545], ["H", 0.5, 0.8333, 0.3545], ["H", 0.6667, 0.6667, 0.3545], ["H", 0.6667, 0.1667, 0.3545], ["H", 0.8333, 0.5, 0.3545], ["H", 0.0, 0.8333, 0.3545], ["H", 1.0, 0.3333, 0.3545], ["Ga", 0.0055, 0.5057, 0.0002], ["Ga", 0.1707, 0.8354, 0.9992], ["Ga", 0.0095, 0.0118, 0.0003], ["Ga", 0.1764, 0.3395, 0.0031], ["Ga", 0.3365, 0.6702, 0.0006], ["Ga", 0.3398, 0.1713, 0.0023], ["Ga", 0.5058, 0.504, 0.0004], ["Ga", 0.6764, 0.8365, 0.9972], ["Ga", 0.5077, 0.0034, 0.9979], ["Ga", 0.6741, 0.337, 0.0025], ["Ga", 0.842, 0.6744, 0.0015], ["Ga", 0.8359, 0.1699, 0.9986], ["N", 0.1703, 0.6703, 0.0153], ["N", 0.3395, 0.0026, 0.0129], ["N", 0.1756, 0.1731, 0.016], ["N", 0.3421, 0.5072, 0.015], ["N", 0.5078, 0.8367, 0.0124], ["N", 0.5067, 0.3394, 0.0151], ["N", 0.6706, 0.6698, 0.0137], ["N", 0.8375, 0.0038, 0.0136], ["N", 0.6712, 0.1679, 0.0147], ["N", 0.8409, 0.5058, 0.015], ["N", 0.0092, 0.8433, 0.0142], ["N", 0.0054, 0.3374, 0.0131], ["Ga", 0.1668, 0.6671, 0.0578], ["Ga", 0.3343, 0.9996, 0.0569], ["Ga", 0.1672, 0.1666, 0.0585], ["Ga", 0.335, 0.5016, 0.058], ["Ga", 0.5018, 0.8343, 0.0564], ["Ga", 0.501, 0.3346, 0.0581], ["Ga", 0.6668, 0.6676, 0.0572], ["Ga", 0.8333, 0.0002, 0.0568], ["Ga", 0.6671, 0.1659, 0.0574], ["Ga", 0.8347, 0.501, 0.0579], ["Ga", 0.0019, 0.8352, 0.0573], ["Ga", 0.9997, 0.3336, 0.0572], ["N", 0.0, 0.5, 0.0717], ["N", 0.1667, 0.8333, 0.0717], ["N", 0.0, 0.0, 0.0717], ["N", 0.1667, 0.3333, 0.0717], ["N", 0.3333, 0.6667, 0.0717], ["N", 0.3333, 0.1667, 0.0717], ["N", 0.5, 0.5, 0.0717], ["N", 0.6667, 0.8333, 0.0717], ["N", 0.5, 0.0, 0.0717], ["N", 0.6667, 0.3333, 0.0717], ["N", 0.8333, 0.6667, 0.0717], ["N", 0.8333, 0.1667, 0.0717], ["Ga", 0.0, 0.5, 0.115], ["Ga", 0.1667, 0.8333, 0.115], ["Ga", 0.0, 0.0, 0.115], ["Ga", 0.1667, 0.3333, 0.115], ["Ga", 0.3333, 0.6667, 0.115], ["Ga", 0.3333, 0.1667, 0.115], ["Ga", 0.5, 0.5, 0.115], ["Ga", 0.6667, 0.8333, 0.115], ["Ga", 0.5, 0.0, 0.115], ["Ga", 0.6667, 0.3333, 0.115], ["Ga", 0.8333, 0.6667, 0.115], ["Ga", 0.8333, 0.1667, 0.115], ["N", 0.1667, 0.6667, 0.1292], ["N", 0.3333, 1.0, 0.1292], ["N", 0.1667, 0.1667, 0.1292], ["N", 0.3333, 0.5, 0.1292], ["N", 0.5, 0.8333, 0.1292], ["N", 0.5, 0.3333, 0.1292], ["N", 0.6667, 0.6667, 0.1292], ["N", 0.8333, 1.0, 0.1292], ["N", 0.6667, 0.1667, 0.1292], ["N", 0.8333, 0.5, 0.1292], ["N", 0.0, 0.8333, 0.1292], ["N", 1.0, 0.3333, 0.1292], ["Ga", 0.1667, 0.6667, 0.1725], ["Ga", 0.3333, 1.0, 0.1725], ["Ga", 0.1667, 0.1667, 0.1725], ["Ga", 0.3333, 0.5, 0.1725], ["Ga", 0.5, 0.8333, 0.1725], ["Ga", 0.5, 0.3333, 0.1725], ["Ga", 0.6667, 0.6667, 0.1725], ["Ga", 0.8333, 1.0, 0.1725], ["Ga", 0.6667, 0.1667, 0.1725], ["Ga", 0.8333, 0.5, 0.1725], ["Ga", 0.0, 0.8333, 0.1725], ["Ga", 1.0, 0.3333, 0.1725], ["N", 0.0, 0.5, 0.1867], ["N", 0.1667, 0.8333, 0.1867], ["N", 0.0, 0.0, 0.1867], ["N", 0.1667, 0.3333, 0.1867], ["N", 0.3333, 0.6667, 0.1867], ["N", 0.3333, 0.1667, 0.1867], ["N", 0.5, 0.5, 0.1867], ["N", 0.6667, 0.8333, 0.1867], ["N", 0.5, 0.0, 0.1867], ["N", 0.6667, 0.3333, 0.1867], ["N", 0.8333, 0.6667, 0.1867], ["N", 0.8333, 0.1667, 0.1867], ["Ga", 0.0, 0.5, 0.2301], ["Ga", 0.1667, 0.8333, 0.2301], ["Ga", 0.0, 0.0, 0.2301], ["Ga", 0.1667, 0.3333, 0.2301], ["Ga", 0.3333, 0.6667, 0.2301], ["Ga", 0.3333, 0.1667, 0.2301], ["Ga", 0.5, 0.5, 0.2301], ["Ga", 0.6667, 0.8333, 0.2301], ["Ga", 0.5, 0.0, 0.2301], ["Ga", 0.6667, 0.3333, 0.2301], ["Ga", 0.8333, 0.6667, 0.2301], ["Ga", 0.8333, 0.1667, 0.2301], ["N", 0.1667, 0.6667, 0.2442], ["N", 0.3333, 1.0, 0.2442], ["N", 0.1667, 0.1667, 0.2442], ["N", 0.3333, 0.5, 0.2442], ["N", 0.5, 0.8333, 0.2442], ["N", 0.5, 0.3333, 0.2442], ["N", 0.6667, 0.6667, 0.2442], ["N", 0.8333, 1.0, 0.2442], ["N", 0.6667, 0.1667, 0.2442], ["N", 0.8333, 0.5, 0.2442], ["N", 0.0, 0.8333, 0.2442], ["N", 1.0, 0.3333, 0.2442], ["H", 0.3333, 1.0, 0.2668], ["H", 0.1667, 0.1667, 0.2668], ["H", 0.3333, 0.5, 0.2668], ["H", 0.5, 0.8333, 0.2668], ["H", 0.6667, 0.6667, 0.2668], ["H", 0.6667, 0.1667, 0.2668], ["H", 0.8333, 0.5, 0.2668], ["H", 0.0, 0.8333, 0.2668], ["H", 1.0, 0.3333, 0.2668], ["O", 0.1667, 0.9805, 0.7171], ["O", 0.9104, 0.352, 0.8408], ["Si", 0.3425, 0.3346, 0.9473], ["O", 0.4503, 0.0383, 0.7872], ["Lu", 0.3569, 0.7561, 0.8833], ["O", 0.0178, 0.5314, 0.9582], ["Lu", 0.3271, 0.0405, 0.7501], ["Lu", 0.6399, 0.0543, 0.8503], ["Si", 0.0865, 0.9775, 0.8079], ["O", 0.317, 0.1616, 0.6628], ["O", 0.2816, 0.3335, 0.7115], ["Lu", 0.7064, 0.679, 0.6843], ["O", 0.9641, 0.4659, 0.6617], ["O", 0.8408, 0.6443, 0.6596], ["O", 0.5448, 0.8088, 0.904], ["Lu", 0.8081, 0.0203, 0.6916], ["Lu", 0.4788, 0.3478, 0.692], ["O", 0.4455, 0.8743, 0.8435], ["O", 0.2944, 0.5736, 0.8571], ["Lu", 0.1334, 0.1348, 0.6879], ["O", 0.8415, 0.1732, 0.9577], ["Lu", 0.9793, 0.9065, 0.7437], ["O", 0.1169, 0.2282, 0.8436], ["O", 0.9968, 0.0408, 0.7911], ["O", 0.2096, 0.3381, 0.9624], ["O", 0.3047, 0.1953, 0.7742], ["Lu", 0.0236, 0.2191, 0.9344], ["O", 0.4594, 0.1782, 0.7172], ["O", 0.8175, 0.1589, 0.6596], ["O", 0.5916, 0.8457, 0.7858], ["Lu", 0.9483, 0.7202, 0.8695], ["O", 0.6239, 0.3771, 0.9097], ["O", 0.616, 0.3185, 0.6602], ["O", 0.961, 0.8712, 0.8324], ["Lu", 0.7194, 0.3502, 0.8741], ["O", 0.8151, 0.0317, 0.8377], ["O", 0.2695, 0.7138, 0.7943], ["O", 0.7779, 0.7442, 0.769], ["O", 0.9083, 0.5179, 0.8922], ["Lu", 0.2703, 0.343, 0.7573], ["O", 0.162, 0.8156, 0.6645], ["O", 0.2301, 0.0496, 0.8271], ["O", 0.6138, 0.6774, 0.8312], ["O", 0.0863, 0.5127, 0.7182], ["O", 0.6256, 0.3902, 0.7835], ["Lu", 0.8171, 0.5186, 0.9349], ["Lu", 0.927, 0.8745, 0.9327], ["O", 0.4082, 0.9127, 0.7259], ["Lu", 0.2859, 0.3779, 0.8716], ["O", 0.8875, 0.7249, 0.7169], ["Lu", 0.7649, 0.2934, 0.6817], ["Lu", 0.9923, 0.639, 0.6888], ["O", 0.096, 0.35, 0.8962], ["O", 0.372, 0.6288, 0.7231], ["O", 0.6861, 0.3409, 0.9624], ["Lu", 0.5627, 0.6832, 0.7497], ["Lu", 0.4724, 0.8086, 0.691], ["O", 0.9757, 0.0759, 0.7224], ["Lu", 0.7668, 0.5473, 0.75], ["Lu", 0.3366, 0.9994, 0.6853], ["O", 0.61, 0.2192, 0.8363], ["Lu", 0.2162, 0.5921, 0.7569], ["O", 0.3024, 0.6561, 0.9607], ["Lu", 0.0686, 0.4968, 0.8711], ["Lu", 0.6792, 0.9968, 0.9298], ["O", 0.8513, 0.6879, 0.9616], ["Lu", 0.5293, 0.1947, 0.935], ["Lu", 0.2715, 0.8707, 0.8187], ["O", 0.7902, 0.2001, 0.7832], ["O", 0.6964, 0.8345, 0.9557], ["Si", 0.1717, 0.667, 0.9472], ["O", 0.7527, 0.1567, 0.72], ["O", 0.6485, 0.8642, 0.7225], ["O", 0.6576, 0.8293, 0.6641], ["O", 0.3827, 0.5454, 0.7783], ["O", 0.729, 0.5295, 0.8491], ["O", 0.3661, 0.2089, 0.961], ["Lu", 0.9759, 0.2243, 0.81], ["O", 0.449, 0.3945, 0.8367], ["O", 0.1429, 0.3042, 0.6608], ["Lu", 0.4215, 0.6801, 0.8156], ["O", 0.3236, 0.6544, 0.6617], ["O", 0.7879, 0.6865, 0.9066], ["O", 0.8809, 0.034, 0.9084], ["O", 0.5299, 0.0219, 0.9572], ["Lu", 0.221, 0.4795, 0.6887], ["Lu", 0.7851, 0.3728, 0.8051], ["O", 0.3101, 0.2986, 0.9132], ["O", 0.959, 0.9868, 0.6629], ["O", 0.1707, 0.8078, 0.9586], ["O", 0.1381, 0.7249, 0.854], ["O", 0.9221, 0.5046, 0.7727], ["O", 0.0936, 0.3615, 0.7711], ["O", 0.1168, 0.892, 0.7818], ["O", 0.516, 0.5202, 0.6627], ["O", 0.5159, 0.5442, 0.8813], ["O", 0.5948, 0.5378, 0.7226], ["Lu", 0.9816, 0.0425, 0.8673], ["O", 0.6401, 0.1283, 0.895], ["Lu", 0.6045, 0.0148, 0.7557], ["Lu", 0.4511, 0.2339, 0.8084], ["Lu", 0.91, 0.3419, 0.7436], ["O", 0.0318, 0.0491, 0.9606], ["O", 0.1825, 0.663, 0.9117], ["O", 0.4818, 0.4857, 0.957], ["Si", 0.5839, 0.5373, 0.8497], ["Lu", 0.7714, 0.8518, 0.807], ["Lu", 0.5936, 0.6547, 0.9217], ["O", 0.8148, 0.4421, 0.7161], ["O", 0.0394, 0.9129, 0.8922], ["O", 0.4939, 0.9788, 0.663]]}, "definitions": "The barrier for holes is the channel's valence edge less the insulator's, and that for electrons is the insulator's conduction edge less the channel's. By our own rule, the glass's valence edge passes over one filled level for every 20 anions, which in oxides usually puts it 0.2 to 0.7 eV under the highest, and with nitrogen can put it further. Its conduction edge passes over up to as many empty levels that are spread over fewer than ten atoms.", "run_times": ["r²SCAN and HSE06 on the channel's crystal (4 atoms): 11 s on 16 vCPUs (Intel Xeon).", "melt, quench and vibrations of the glass with PET-MAD, 6 runs (102 atoms): 2,100 to 2,197 s each on 4 vCPUs (AMD EPYC).", "r²SCAN relaxation of the glass in the DFT code, 6 runs (102 atoms): 210 to 1,377 s each on 16 vCPUs (AMD EPYC, Intel Xeon).", "levels of the glass in the DFT code, once with HSE06 and twice with dielectric-dependent PBE0, 6 runs (102 atoms): 785 to 1,165 s each on 16 vCPUs (AMD EPYC, Intel Xeon).", "melt and quench of the insulator on the channel with PET-MAD, 10 runs (279 atoms): 809 to 3,056 s each on 16 vCPUs (AMD EPYC, Intel Xeon).", "r²SCAN relaxation of the stack in the DFT code, 10 runs (369 atoms): 458 to 1,042 s each on 16 vCPUs (Intel Xeon)."]}